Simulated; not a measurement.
{"formula": "KTlHfCl6", "space_group": "P-31c", "property": "orbital make-up of the electronic states", "method": {"name": "r²SCAN+rVV10, with Löwdin's projections of the states", "program": "our DFT code", "known_error": "In our tests on 61 crystals, our DFT code and VASP agreed within 0.05 eV on a centre and 1 point on a share nine times in ten, but another choice of orbitals often changes a share by 10 to 60% of itself, and typically moves a centre by 0.1 eV, or by 0.3 for an early metal's d and 0.7 for a metal's p."}, "notes": ["Our DFT code projects the states on free atoms' orbitals, made orthogonal by Löwdin's method, and our own script averages over energy, so counts and shares are approximate.", "A shell's centre is the mean energy of the middle 80% of its filled states, over all its element's atoms, and its marks are the means around their 10% and 90% points. Its count includes its share of the bonds, so a formally empty shell has one too.", "Energies are from the valence-band top, and states are counted down to −17 eV. A shell may have gaps between its marks, so its centre is a mean and needn't be a level. Weight in a distant band can pull a mark far out, and the centre too.", "The shares of the highest filled and the lowest empty state are means over any states that are degenerate with them. Those within 0.3 eV can differ, since a flatter band nearby can outweigh that state.", "The rest of the states lies in shells that aren't named, such as most elements' outer s, or in no orbital, as between the atoms. Most metals' empty p shells aren't projected on, so their neighbours' counts and shares take in part of that weight.", "These states are calculated without spin–orbit coupling, which would split Hf 5d and Tl 6p.", "The remaining notes are on the crystal's structure and ground state.", "The gap of a halide in r²SCAN+rVV10 is typically 25 to 35% too narrow, by our tests.", "With spin–orbit coupling a gap in r²SCAN+rVV10 is usually too narrow, so it needn't be nearer the real one than the gap without."], "values": {"filled_shells": {"K 3p": {"electrons_per_atom": 6.0, "centre_eV": -11.76, "lower_mark_eV": -11.8, "upper_mark_eV": -11.7}, "Tl 6s": {"electrons_per_atom": 2.0, "centre_eV": -2.88, "lower_mark_eV": -4.5, "upper_mark_eV": -0.4}, "Tl 6p": {"electrons_per_atom": 0.7, "centre_eV": null, "lower_mark_eV": null, "upper_mark_eV": -1.4}, "Hf 5d": {"electrons_per_atom": 2.4, "centre_eV": null, "lower_mark_eV": null, "upper_mark_eV": -2.3}, "Cl 3p": {"electrons_per_atom": 5.5, "centre_eV": -1.93, "lower_mark_eV": -3.3, "upper_mark_eV": -0.8}}, "shares_within_0.3_eV_of_the_valence_band_top_percent": {"Cl 3p": 70, "Tl 6s": 27, "Hf 5d": 1, "the rest": 1}, "shares_within_0.3_eV_of_the_conduction_band_bottom_percent": {"Hf 5d": 67, "Tl 6p": 16, "Cl 3p": 11, "the rest": 6}, "shares_of_the_highest_filled_state_percent": {"Cl 3p": 71, "Tl 6s": 28, "the rest": 1}, "shares_of_the_lowest_empty_state_percent": {"Hf 5d": 64, "Tl 6p": 24, "Cl 3p": 7, "the rest": 5}}, "structure": {"cell": {"a": 7.504, "c": 11.573}, "sites": [["K", "2c", "1/3", "2/3", 0.25], ["Tl", "2b", 0, 0, 0], ["Hf", "2d", "2/3", "1/3", 0.25], ["Cl", "12i", 0.064, 0.4008, 0.6279]], "relaxed_in": "r²SCAN+rVV10", "starting_structure": "a calculated one from the Alexandria database"}, "ground_state": {"method": "r²SCAN+rVV10", "program": "our DFT code", "energy_above_hull_meV_per_atom": 62, "magnetic_order": "none"}, "notes_on_the_results": {"notes": ["Part of Tl 6p lies far down, among the s bands, which pull its lower mark down to −14.2 eV, and can pull its centre too, which comes out at −5.07 eV, so neither is given as a value.", "Part of Hf 5d lies far down, among the s bands, which pull its lower mark down to −14.2 eV, and can pull its centre too, which comes out at −4.03 eV, so neither is given as a value.", "The highest energy at which K 3p holds most of the states is −11.66 eV, and the next band begins 2.10 eV above that."]}, "run_times": {"this_property": ["Our DFT code, r²SCAN+rVV10 single point with density of states (18 atoms, 48 k-points, 405-point k-mesh for the density of states): 42 s on 16 vCPUs (Intel Xeon)."]}}